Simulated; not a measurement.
{"material": "amorphous Si₆₅Sr₃₅ oxide", "nominal_atomic_percent": {"O": 62.26, "Si": 24.53, "Sr": 13.21}, "how_its_cells_were_made": "The learned potential PET-MAD-S 1.6 cooled 6 melts of about 98 atoms (starting temperature 3600 to 4100 K) at 79 to 90 K/ps, with its pressure corrected to DFT's, to 45% of their starting temperature, and then to 300 K in a few ps. VASP, in r²SCAN+rVV10 without spin, then relaxed each glass's atoms and volume at 0 K. Springs kept the hot anions from pairing. So fast a quench leaves more disorder than a real glass has, and the composition may really crystallise or unmix.", "cell": "Number 3 of 6. One cell's values scatter about the glass's.", "atoms_in_the_cell": {"O": 63, "Si": 25, "Sr": 13}, "structure": {"method": "A learned potential's quench, last relaxed in r²SCAN+rVV10 by our DFT code.", "cubic_cell_side_angstrom": 11.592, "positions_angstrom": {"O": [[10.96, 5.85, 2.04], [1.67, 1.31, 9.8], [11.49, 8.47, 2.09], [4.67, 9.59, 3.64], [4.18, 10.08, 6.14], [1.41, 6.69, 3.49], [8.86, 0.26, 3.41], [3.0, 8.6, 8.04], [5.45, 7.24, 9.74], [5.49, 9.5, 8.22], [6.43, 11.16, 2.57], [4.15, 10.8, 1.33], [0.77, 10.52, 8.98], [3.49, 2.09, 1.95], [8.41, 9.35, 2.84], [5.45, 4.85, 7.48], [3.63, 4.66, 2.71], [8.21, 6.44, 3.76], [11.07, 11.21, 0.3], [4.71, 9.62, 10.65], [6.83, 5.52, 0.36], [9.57, 1.26, 5.76], [3.78, 6.62, 4.59], [11.59, 2.67, 8.17], [5.94, 8.76, 1.5], [3.14, 4.37, 6.25], [9.67, 1.78, 11.38], [4.82, 3.97, 0.46], [2.11, 2.18, 4.93], [2.66, 6.06, 10.69], [7.25, 9.22, 10.18], [9.98, 6.7, 11.36], [9.02, 3.79, 9.64], [2.23, 3.8, 0.56], [8.47, 9.75, 7.92], [0.78, 0.6, 3.18], [9.82, 8.82, 10.03], [3.09, 11.49, 4.22], [5.44, 4.67, 4.77], [6.57, 3.52, 2.38], [9.52, 4.19, 0.67], [9.1, 11.26, 9.97], [10.4, 9.82, 6.16], [2.32, 8.86, 4.68], [0.95, 11.44, 5.74], [3.35, 11.16, 8.49], [2.79, 8.6, 0.61], [4.6, 2.52, 5.99], [8.83, 6.56, 8.9], [10.63, 7.38, 4.3], [9.45, 5.44, 5.81], [2.51, 2.17, 7.59], [7.28, 3.03, 11.45], [1.66, 6.79, 6.22], [8.46, 11.23, 0.88], [2.41, 10.88, 11.01], [0.21, 4.9, 11.18], [5.6, 6.45, 2.78], [7.93, 10.65, 5.53], [8.51, 8.03, 5.82], [7.14, 1.66, 4.84], [11.45, 7.02, 9.07], [1.94, 3.94, 9.47]], "Si": [[4.62, 5.58, 3.63], [8.34, 0.63, 4.98], [1.61, 0.64, 4.54], [8.85, 9.56, 6.35], [4.82, 4.18, 6.21], [10.0, 7.2, 9.74], [3.96, 9.83, 7.75], [8.61, 9.78, 9.51], [1.45, 2.55, 8.76], [5.74, 8.82, 9.68], [6.45, 4.03, 0.87], [2.05, 11.32, 9.45], [8.06, 10.85, 2.4], [9.64, 0.16, 11.47], [2.95, 2.73, 6.17], [5.3, 10.03, 2.17], [3.59, 3.58, 1.46], [8.88, 3.17, 11.09], [9.25, 6.76, 4.95], [3.53, 9.89, 0.11], [11.54, 7.12, 2.93], [10.6, 5.38, 0.53], [2.24, 7.17, 4.81], [3.48, 10.0, 4.69], [1.8, 4.76, 10.89]], "Sr": [[0.66, 8.69, 7.31], [7.99, 7.36, 1.44], [6.94, 5.24, 9.42], [10.44, 4.78, 7.92], [10.93, 10.27, 3.75], [6.52, 8.14, 4.33], [3.27, 6.25, 8.27], [5.17, 1.59, 3.59], [4.52, 6.82, 0.51], [1.37, 1.2, 0.96], [10.87, 0.43, 7.46], [8.06, 3.9, 4.22], [0.48, 9.01, 11.38]]}}, "density": {"method": "The volume that VASP's r²SCAN+rVV10 gave after the learned potential's quench.", "known_error": "It was 4% from the measured density (root mean square) in 45 oxide glasses and dense films.", "g_per_cm3": 3.04}, "thermal_conductivity": {"method": "Calculated by the harmonic theory of Allen and Feldman, in r²SCAN+rVV10 without spin, by our plane-wave PAW DFT code. That relaxed the cell's atoms again at its volume, to 0.003 eV/Å, and found its force constants by perturbation theory, at 500 eV and Γ. They were interpolated to 4×4×4 wavevectors, with the long-ranged forces of the Born charges. A mode's diffusivity sums its couplings to the others by the heat flux, and we gave that sum's delta function a Gaussian's standard deviation of 1.3 meV, which is four spacings of the lower half of the modes. The modes have Bose–Einstein statistics, and the structure is frozen at every temperature. Anharmonicity, the long free paths of sound waves, any electrons' heat and a film's interfaces are left out.", "known_error": "It usually reads low, and it failed its check on films. For about 55 bulk oxide glasses at room temperature, it gave a median 0.8 of the measured value, and 0.65 to 1.1 for eight in ten. About a quarter of those were measured as diffusivities, which we multiplied by our own heat capacities. For 19 oxide and nitride films the median was 0.8 too, but that range was 0.5 to 1.6, and it predicted the changes between one laboratory's films no better than assuming none. In–Zn and In–Ga–Zn oxides read 0.45 to 0.75, and no oxide of Hf or Zr could be checked. Other temperatures are nearly unchecked, and the cold values can be much lower still, as Si₃N₄'s was at 100 K.", "at_300_k_w_per_m_k": 0.677, "along_x_y_and_z_at_300_k_w_per_m_k": [0.643, 0.658, 0.73], "by_temperature_w_per_m_k": {"100 K": 0.385, "150 K": 0.499, "200 K": 0.577, "250 K": 0.634, "300 K": 0.677, "400 K": 0.737, "500 K": 0.776, "600 K": 0.801}}, "dielectric_response": {"method": "Perturbation theory in r²SCAN+rVV10 by our DFT code, on a shifted 2×2×2 mesh, with the ions' part from the harmonic modes at Γ. One soft mode can dominate that part in a cell.", "known_error": "These weren't themselves checked against measurements. In 356 oxide cells both constants were a median 2% above those of a method in VASP, whose static constant erred by about 25% against measured oxides. That one was 1.6 to 1.8 times too high for five of nine films with much La or Zr, and only 0.4 to 0.6 of the four highest measured constants, those of Nb₂O₅, SrTa₂O₆, LaLuO₃ and a bismuth borate.", "electronic_dielectric_constant": 2.43, "static_dielectric_constant": 7.22, "mean_born_charges_e": {"O": -1.71, "Si": 3.07, "Sr": 2.4}}, "run_times": ["r²SCAN+rVV10 relaxation, perturbation theory with a field and Allen–Feldman sums in our DFT code (101 atoms): 611 s on 16 vCPUs (AMD EPYC)."]}